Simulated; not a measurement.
{"formula": "Mg2VIr3", "space_group": "Cmmm", "property": "relaxed structure and formation energy", "method": {"name": "r²SCAN", "program": "our DFT code", "known_error": "On alloys and other crystals with few anions or none in our tests, it missed measured formation enthalpies by 0.05 eV per atom and volumes by 1.5% on average. Its competing phases and elements may have used any of our builds. Put on one zero, their energies agreed within 0.13 meV per atom in nine of ten, but about one magnetic run in fifty ended in another state."}, "notes": ["A learned potential took the relaxation's first steps, and DFT finished it. No distortion of lower symmetry was looked for, except any that an order of spins or orbitals brings, so the crystal may be unstable against one.", "The values with spin–orbit coupling rest on a further run, with no atom moved. All the others leave it out. In our tests on six compounds, our DFT code and VASP differed by 0.01 eV per atom on average in the coupling's effect on the formation energy.", "The hull is built from a list of measured and predicted phases of these elements, in the same method. Most of those were relaxed by a learned potential and then loosely by DFT, which in a few left the potential's cell as it was.", "In our tests the cohesive energies of 22 transition metals missed by 0.4 eV per atom on average, and a compound carries its elements' errors in proportion.", "A label such as Mg1 counts that element's sites, in the structure's order.", "The formation energy is relative to hcp Mg, bcc V and fcc Ir.", "Our list of phases has no other structure of this formula, so none was compared."], "caution": "Some of these results are doubtful; see the notes after them.", "values": {"formation_energy_eV_per_atom": -0.528, "energy_above_hull_meV_per_atom": 0, "cohesive_energy_eV_per_atom": 5.44, "band_gap_eV": 0.0, "states_at_fermi_level_per_eV_per_atom": 0.23, "unenhanced_sommerfeld_coefficient_mJ_per_K2_per_mol_of_atoms": 0.53, "density_g_per_cm3": 13.08, "volume_Å3_per_atom": 14.31, "magnetic_order": "none", "formation_energy_with_spin_orbit_eV_per_atom": -0.512, "band_gap_with_spin_orbit_eV": 0.0, "states_at_fermi_level_with_spin_orbit_per_eV_per_atom": 0.25, "dimensions_of_bonding": 3, "is_polar": false, "nearest_neighbours_Å": {"V–Ir": 2.56, "Mg–Ir": 2.62}, "neighbours": {"Mg1": "8 Ir (4 at 2.68 and 4 at 2.76 Å) and 6 Mg (4 at 3.05 and 2 at 3.08 Å)", "Mg2": "8 Ir (4 at 2.62 and 4 at 2.64 Å), 4 V at 3.00 Å and 2 Mg at 3.08 Å", "Mg3": "8 Ir (2 at 2.67, 2 at 2.68 and 4 at 2.71 Å), 4 Mg at 3.05 Å and 2 V at 3.08 Å", "V": "8 Ir (2 at 2.56, 4 at 2.59 and 2 at 2.60 Å), 4 Mg (2 at 3.00 and 2 at 3.08 Å) and 2 V at 3.15 Å", "Ir1": "2 V at 2.56 Å, 6 Mg (2 at 2.62 and 4 at 2.68 Å) and 5 Ir (1 at 2.96 and 4 at 3.09 Å)", "Ir2": "3 V (2 at 2.59 and 1 at 2.60 Å), 5 Mg at 2.64 to 2.76 Å and 5 Ir (1 at 2.87, 2 at 2.97 and 2 at 3.09 Å)"}, "lowest_mixture_of_other_formulas": [{"formula": "Mg3VIr4", "space_group": "P4/mmm", "share_of_atoms": 0.667, "formation_energy_eV_per_atom": -0.503, "structure_is_by_analogy": true}, {"formula": "MgVIr2", "space_group": "P4/mmm", "share_of_atoms": 0.333, "formation_energy_eV_per_atom": -0.539, "structure_is_from": "Alexandria"}], "energy_above_that_mixture_meV_per_atom": -13}, "structure": {"cell": {"a": 4.311, "b": 12.937, "c": 6.158}, "sites": [["Mg", "2a", 0, 0, 0], ["Mg", "2d", 0, 0, 0.5], ["Mg", "4i", 0, 0.3333, 0], ["V", "4j", 0, 0.3388, 0.5], ["Ir", "4l", 0, 0.5, 0.2595], ["Ir", "8n", 0, 0.1709, 0.2671]], "relaxed_in": "r²SCAN", "before_relaxation": {"source": "a guess, made by putting other elements into another crystal's structure, and relaxing or resizing it with learned potentials", "space_group": "Cmmm", "cell": {"a": 4.312, "b": 12.922, "c": 6.152}, "sites": [["Mg", "2a", 0, 0, 0], ["Mg", "2d", 0, 0, 0.5], ["Mg", "4i", 0, 0.3334, 0], ["V", "4j", 0, 0.3384, 0.5], ["Ir", "4l", 0, 0.5, 0.2598], ["Ir", "8n", 0, 0.1706, 0.2649]]}}, "notes_on_the_results": {"notes": ["The states at the Fermi level are averaged over about 0.1 eV. Its bands overlap so little that this average may be what gives it most of them, so they and the Sommerfeld coefficient are only rough.", "The relaxed crystal is itself among the listed phases, one built by analogy with a form of Mg₂TiIr₃.", "No lower state came from starting with parallel or opposed spins. The first, coarse run had moments, which died in the relaxation.", "It has no gap, as the valence and conduction bands overlap, by at least 0.18 eV.", "With spin–orbit coupling it has no gap, as the valence and conduction bands overlap by at least 0.19 eV. Without it there is none, as they overlap by at least 0.18 eV. The two overlaps come from different k-points, so a change in them needn't all be the coupling's."]}, "run_times": {"relaxation_and_ground_state": ["The learned potential PET-OMat, first guess at the structure, which DFT may not use (12 atoms): 12 s on 4 vCPUs (AMD EPYC).", "Our DFT code, r²SCAN single point, 5 runs (12 atoms): from 10 s (270 k-points, light settings) to 15 s (48 k-points, spin-polarised) on 4 vCPUs (AMD EPYC), summing to 62 s.", "Our DFT code, r²SCAN single point, 9 runs: from 10 s (12 atoms, 540 k-points) to 36 s (24 atoms, 192 k-points, spin-polarised, light settings) on 16 vCPUs, summing to 2.6 min.", "Our DFT code, r²SCAN relaxation, 2 runs (12 atoms, 216 k-points, spin-polarised, 5 steps): 22 to 25 s each on 16 vCPUs (AMD EPYC).", "Our DFT code, r²SCAN single point with band energies, 2 runs (12 atoms, 270 k-points): 12 s (bands at 238 k-points) and 23 s (bands at 707 k-points) on 16 vCPUs (AMD EPYC).", "Our DFT code, r²SCAN single point with band energies, 2 runs (12 atoms, 270 k-points): 20 s (bands at 38 k-points) and 20 s (bands at 17 k-points) on 4 vCPUs (AMD EPYC).", "Our DFT code, r²SCAN single point with density of states (12 atoms, 144 k-points, 1,152-point k-mesh for the density of states): 15 s on 16 vCPUs (AMD EPYC).", "Our DFT code, r²SCAN+SOC single point with density of states (12 atoms, 144 k-points, 1,152-point k-mesh for the density of states): 36 s on 16 vCPUs (AMD EPYC).", "Our DFT code, r²SCAN+SOC single point with band energies (12 atoms, 144 k-points, bands at 13 k-points): 17 s on 16 vCPUs (AMD EPYC).", "Together these used 90 vCPU-minutes."]}}